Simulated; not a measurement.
{"material": "amorphous Hf₈₈Ti₁₂ oxide", "nominal_atomic_percent": {"Hf": 29.33, "O": 66.67, "Ti": 4.0}, "how_its_cells_were_made": "The learned potential PET-MAD-S 1.6 cooled 6 melts of about 99 atoms (starting temperature 4100 to 4400 K) at 90 to 97 K/ps, with its pressure corrected to DFT's, to 45% of their starting temperature, and then to 300 K in a few ps. VASP, in r²SCAN+rVV10 without spin, then relaxed each glass's atoms and volume at 0 K. Springs kept the hot anions from pairing. So fast a quench leaves more disorder than a real glass has, and the composition may really crystallise or unmix.", "cell": "Number 5 of 6. One cell's values scatter about the glass's.", "atoms_in_the_cell": {"Hf": 29, "O": 66, "Ti": 4}, "structure": {"method": "A learned potential's quench, last relaxed in r²SCAN+rVV10 by our DFT code.", "cubic_cell_side_angstrom": 10.602, "positions_angstrom": {"Hf": [[8.14, 3.54, 5.52], [2.58, 1.57, 8.59], [4.56, 4.59, 9.0], [6.99, 8.92, 1.76], [4.39, 10.45, 0.58], [1.18, 7.47, 5.6], [10.5, 5.17, 2.89], [8.65, 0.89, 1.14], [9.07, 5.8, 8.46], [9.7, 10.43, 4.25], [5.99, 7.59, 9.14], [6.22, 1.15, 3.05], [4.88, 2.29, 6.06], [1.18, 0.68, 1.6], [0.69, 2.51, 4.46], [4.22, 5.81, 1.41], [1.08, 4.83, 10.25], [9.93, 8.01, 0.65], [7.6, 3.76, 0.32], [10.59, 9.39, 7.97], [7.86, 0.68, 6.75], [3.09, 10.46, 4.51], [7.28, 5.91, 2.63], [5.53, 8.0, 4.38], [2.1, 8.14, 2.13], [9.87, 2.07, 8.92], [8.59, 7.65, 5.71], [2.47, 7.61, 9.37], [4.78, 9.93, 7.49]], "O": [[6.1, 3.67, 9.64], [10.13, 6.62, 4.74], [8.19, 7.3, 1.35], [6.45, 0.25, 1.1], [2.05, 2.14, 2.79], [5.97, 1.01, 7.23], [7.48, 6.29, 9.5], [9.27, 7.74, 7.68], [5.69, 8.75, 0.18], [1.59, 8.16, 7.46], [6.53, 9.19, 8.03], [7.14, 4.96, 4.38], [4.8, 6.15, 4.88], [3.03, 8.86, 0.39], [4.38, 9.21, 5.58], [3.91, 4.2, 2.69], [0.16, 5.19, 7.39], [8.63, 2.62, 7.32], [4.68, 1.7, 1.71], [9.07, 0.15, 8.22], [10.47, 1.13, 0.13], [5.58, 7.17, 2.37], [5.33, 6.0, 7.76], [6.13, 4.89, 1.37], [6.59, 7.48, 6.04], [0.93, 0.62, 8.16], [4.08, 8.31, 8.44], [2.23, 6.51, 0.54], [6.16, 3.81, 6.55], [9.42, 4.08, 9.66], [3.37, 4.11, 0.15], [7.55, 7.77, 3.76], [10.38, 9.04, 5.75], [9.67, 3.76, 4.25], [0.82, 4.15, 1.43], [2.45, 5.56, 8.7], [3.38, 0.8, 6.67], [8.14, 5.53, 6.61], [3.65, 3.17, 7.84], [1.19, 0.46, 4.58], [0.31, 7.01, 2.17], [10.41, 6.42, 9.97], [6.9, 1.97, 4.94], [8.63, 9.56, 0.49], [8.05, 10.48, 2.96], [1.26, 2.91, 6.29], [2.32, 5.84, 5.92], [0.63, 8.8, 9.77], [7.47, 2.44, 1.96], [1.47, 4.43, 3.95], [3.7, 3.69, 5.27], [2.12, 8.54, 4.25], [4.52, 1.28, 4.31], [9.45, 1.41, 5.31], [2.93, 10.19, 2.42], [0.38, 9.42, 1.95], [2.59, 1.4, 0.24], [8.18, 1.96, 10.1], [8.07, 9.74, 5.5], [4.13, 0.31, 9.23], [8.79, 4.84, 1.84], [5.53, 9.7, 3.16], [1.19, 3.13, 9.01], [4.59, 6.38, 10.12], [10.15, 1.28, 2.71], [3.12, 6.62, 2.96]], "Ti": [[6.11, 5.61, 6.15], [1.73, 4.48, 7.14], [3.29, 2.84, 1.59], [3.22, 5.06, 4.31]]}}, "density": {"method": "The volume that VASP's r²SCAN+rVV10 gave after the learned potential's quench.", "known_error": "It was 4% from the measured density (root mean square) in 45 oxide glasses and dense films.", "g_per_cm3": 8.95}, "thermal_conductivity": {"method": "Calculated by the harmonic theory of Allen and Feldman, in r²SCAN+rVV10 without spin, by our plane-wave PAW DFT code. That relaxed the cell's atoms again at its volume, to 0.003 eV/Å, and found its force constants by perturbation theory, at 500 eV and Γ. They were interpolated to 4×4×4 wavevectors, with the long-ranged forces of the Born charges. A mode's diffusivity sums its couplings to the others by the heat flux, and we gave that sum's delta function a Gaussian's standard deviation of 1.2 meV, which is four spacings of the lower half of the modes. The modes have Bose–Einstein statistics, and the structure is frozen at every temperature. Anharmonicity, the long free paths of sound waves, any electrons' heat and a film's interfaces are left out.", "known_error": "It usually reads low, and it failed its check on films. For about 55 bulk oxide glasses at room temperature, it gave a median 0.8 of the measured value, and 0.65 to 1.1 for eight in ten. About a quarter of those were measured as diffusivities, which we multiplied by our own heat capacities. For 19 oxide and nitride films the median was 0.8 too, but that range was 0.5 to 1.6, and it predicted the changes between one laboratory's films no better than assuming none. In–Zn and In–Ga–Zn oxides read 0.45 to 0.75, and no oxide of Hf or Zr could be checked. Other temperatures are nearly unchecked, and the cold values can be much lower still, as Si₃N₄'s was at 100 K.", "at_300_k_w_per_m_k": 0.852, "along_x_y_and_z_at_300_k_w_per_m_k": [0.844, 0.884, 0.829], "by_temperature_w_per_m_k": {"100 K": 0.411, "150 K": 0.571, "200 K": 0.694, "250 K": 0.786, "300 K": 0.852, "400 K": 0.935, "500 K": 0.982, "600 K": 1.01}}, "dielectric_response": {"method": "Perturbation theory in r²SCAN+rVV10 by our DFT code, on a shifted 2×2×2 mesh, with the ions' part from the harmonic modes at Γ. One soft mode can dominate that part in a cell.", "known_error": "These weren't themselves checked against measurements. In 356 oxide cells both constants were a median 2% above those of a method in VASP, whose static constant erred by about 25% against measured oxides. That one was 1.6 to 1.8 times too high for five of nine films with much La or Zr, and only 0.4 to 0.6 of the four highest measured constants, those of Nb₂O₅, SrTa₂O₆, LaLuO₃ and a bismuth borate.", "electronic_dielectric_constant": 4.56, "static_dielectric_constant": 20.8, "mean_born_charges_e": {"Hf": 5.06, "O": -2.53, "Ti": 5.06}}, "run_times": ["r²SCAN+rVV10 relaxation, perturbation theory with a field and Allen–Feldman sums in our DFT code (99 atoms): 735 s on 16 vCPUs (AMD EPYC)."]}